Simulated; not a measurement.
{"formula": "GaAsO4", "space_group": "P3_121", "property": "the elastic constants, and the bulk, shear and Young's moduli", "method": {"name": "small strains, starting from the crystal as relaxed in PBEsol", "program": "our DFT code", "run_in": "PBEsol", "as_run": ["Our DFT code strained the relaxed crystal, in PBEsol."], "by_quantity": ["bulk modulus: PBEsol, Hill's mean"], "in_general": "The cell is strained slightly along each independent direction, its atoms are relaxed, and the elastic constants are read from the stresses, in the ground state's own method and magnetic order. The moduli are Hill's means for a dense polycrystal at 0 K. They say how a perfect crystal gives at first, and nothing of when it yields or breaks. Our DFT code, VASP or ABINIT gives the forces and stresses, and our own scripts fit the constants to them. Outside our DFT code they also relax the atoms, and they correct VASP's stress for its cutoff."}, "notes": ["Our DFT code strained the relaxed crystal, in PBEsol."], "structure": {"cell": {"a": 5.006, "c": 11.473}, "sites": [["Ga", "3a", 0.4516, 0, "1/3"], ["As", "3b", 0.45, 0, "5/6"], ["O", "6c", 0.0777, 0.6824, 0.2846], ["O", "6c", 0.0994, 0.7028, 0.7956]], "relaxed_in": "PBEsol", "starting_structure": "a measured one from the Crystallography Open Database"}, "values": {"bulk_modulus_in_GPa": 34, "shear_modulus_in_GPa": 21, "Young's_modulus_in_GPa": 52}, "notes_on_the_results": {"notes": ["Elastic constants in GPa (atoms relaxed under strains of about 1%, x along a and y in the plane of a and b): C₁₁ = 49.9, C₁₂ = 20.3, C₁₃ = 22.0, C₃₃ = 90.4, C₄₄ = 26.1, C₁₄ = −0.2.", "A polycrystal, by Hill's mean: bulk modulus 34.2 GPa, shear modulus 20.9 GPa, Young's modulus 52.0 GPa, Poisson's ratio 0.25."]}, "run_times": {"this_calculation": ["Our DFT code, PBEsol relaxation in a fixed cell for the elastic constants, 4 runs (18 atoms, 72 k-points): from 11 s (5 steps) to 18 s (6 steps) on 16 vCPUs, summing to 57 s.", "Our DFT code, PBEsol relaxation in a fixed cell for the elastic constants (18 atoms, 72 k-points, 3 steps): 15 s on 4 vCPUs (AMD EPYC).", "Together these used 16 vCPU-minutes."]}}